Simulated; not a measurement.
{"formula": "Nb2MoO8", "space_group": "P1", "property": "elastic stiffness", "method": {"name": "r²SCAN, from the stresses under strains of about 1% with the atoms relaxed, at 0 K", "program": "dft", "known_error": "In our tests of r²SCAN on semiconductors and insulators without moments, the bulk modulus was typically 6% from the measured one (167 crystals), and the shear modulus 4%, mostly too high (57)."}, "notes": ["The constants are the independent ones, in Voigt's notation, with x along a and y in the plane of a and b.", "The first three moduli are a polycrystal's, as Hill's means of Reuss's and Voigt's bounds, and they give the sound speeds and the Debye temperature. The hydrostatic bulk modulus is a single crystal's, in the limit of zero pressure. The minimum conductivity is Cahill's estimate of what vibrations alone would carry in the same solid fully disordered, at high temperature, and isn't the crystal's.", "An elastically stable crystal can still have unstable vibrations.", "The remaining notes are on the crystal's structure and ground state.", "The gap in r²SCAN is typically 20 to 30% too narrow, by our tests."], "values": {"bulk_modulus_GPa": 140, "shear_modulus_GPa": 55.6, "young_modulus_GPa": 147, "poisson_ratio": 0.33, "elastically_stable": true, "elastic_constants_GPa": {"C11": 260, "C12": 60.8, "C13": 138, "C22": 193, "C23": 81.8, "C33": 305, "C44": 54.7, "C55": 34.6, "C66": 45.9, "C14": 4.0, "C15": -0.1, "C16": 0.6, "C24": -2.6, "C25": 0.1, "C26": -0.4, "C34": 1.3, "C35": -0.1, "C36": -4.0, "C45": 0.0, "C46": 0.0, "C56": -1.6}, "density_g_per_cm3": 4.39, "hydrostatic_bulk_modulus_GPa": 134, "bulk_modulus_bounds_GPa": [134, 147], "shear_modulus_bounds_GPa": [52.3, 58.8], "universal_anisotropy_index": 0.71, "bulk_over_shear_modulus": 2.53, "young_moduli_along_x_y_z_GPa": [194, 167, 218], "linear_compressibilities_along_x_y_z_per_TPa": [2.29, 3.97, 1.18], "longitudinal_sound_speed_km_per_s": 6.99, "transverse_sound_speed_km_per_s": 3.56, "mean_sound_speed_km_per_s": 3.99, "debye_temperature_K": 491, "minimum_lattice_thermal_conductivity_W_per_m_K": 1.3}, "structure": {"cell": {"a": 3.855, "b": 3.982, "c": 10.274, "alpha": 89.59, "beta": 79.19, "gamma": 89.85}, "sites": [["Nb", "1a", 0, 0, 0], ["Nb", "1a", 0.3686, 0.1323, 0.2625], ["Mo", "1a", 0.2764, 0.1532, 0.6317], ["O", "1a", 0.1059, 0.0658, 0.8135], ["O", "1a", 0.238, 0.5828, 0.6315], ["O", "1a", 0.2877, 0.0742, 0.4492], ["O", "1a", 0.3681, 0.5784, 0.2603], ["O", "1a", 0.4761, 0.0607, 0.0486], ["O", "1a", 0.7226, 0.0939, 0.6315], ["O", "1a", 0.8936, 0.072, 0.2135], ["O", "1a", 0.9983, 0.5542, 0.0014]], "relaxed_in": "r²SCAN", "starting_structure": "a calculated one from the Alexandria database"}, "ground_state": {"method": "r²SCAN", "program": "dft", "energy_above_hull_meV_per_atom": 14, "magnetic_order": "none"}, "run_times": {"this_property": ["r²SCAN relaxation in a fixed cell for the elastic constants, 13 runs (11 atoms, 128 k-points): from 8 s (1 step) to 27 s (9 steps) on 16 vCPUs (AMD EPYC), summing to 4.5 min."]}}